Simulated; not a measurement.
{"formula": "Fr2MnF6", "space_group": "Fm-3m", "property": "electric field gradients and quadrupole couplings", "method": {"name": "r²SCAN+U (U = 1.7 eV on Mn)", "program": "dft", "known_error": "In our tests on 74 crystals, none a known magnet or with a U, 83 quadrupole couplings lay typically 10% from the measured ones, but small ones can be far off, and in four salts with nearly degenerate d orbitals Fe's Mössbauer splittings were mostly 1.6 to 3 times too large."}, "notes": ["The gradients are for atoms at rest. Vzz is the tensor's principal value of largest size.", "The gradients are those of the magnetic state, whose order, uneven filling of the orbitals or slight distortion can give a site a gradient or an asymmetry that the structure's symmetry forbids. Where it makes a site's atoms differ, the largest is given.", "The values leave out spin–orbit coupling.", "The remaining notes are on the crystal's structure and ground state.", "Nearly all the compounds of Fr from which the hull is built are copies of like elements' compounds, so a missing competing phase is likelier than usual.", "In our tests on five chlorides and bromides, the gap in r²SCAN with a U was up to 1.5 eV too narrow. We have tested no fluoride, whose gap may be several eV too narrow.", "With spin–orbit coupling a gap in r²SCAN+U is usually too narrow, so it needn't be nearer the real one than the gap without.", "r²SCAN+U can choose the wrong magnetic order, or give one to a crystal that really has none."], "caution": "The crystal's structure or ground state is in some doubt; see the notes after the results.", "values": {"sites": {"Fr": {"Vzz_1e21_V_per_m2": 0.0}, "Mn": {"Vzz_1e21_V_per_m2": 0.0}, "F": {"Vzz_1e21_V_per_m2": 13.0, "asymmetry": 0.0, "Vzz_axis": "along ⟨100⟩ (towards a neighbouring Mn)"}}}, "structure": {"cell": {"a": 9.151}, "sites": [["Fr", "8c", 0.25, 0.25, 0.25], ["Mn", "4a", 0, 0, 0], ["F", "24e", 0.1985, 0, 0]], "relaxed_in": "r²SCAN+U (U = 1.7 eV on Mn)", "starting_structure": "a guess, made by putting other elements into another crystal's structure, with its cell estimated from like compounds, by learned potentials and a fit to DFT's volumes"}, "ground_state": {"method": "r²SCAN+U", "program": "dft", "energy_above_hull_meV_per_atom": 0, "magnetic_order": "ferromagnetic", "kind_of_order_is_decided_in_this_method": false}, "notes_on_the_results": {"notes": ["Among the atoms of F, Vzz lies along 3 different directions.", "By Löwdin's projections, F's p orbital along the axis of Vzz holds 1.74 electrons, and the two across it 1.95 each on average. These counts move charge from anions to cations, so they compare only between sites with like neighbours, and to about 0.03 electron. In our tests such counts followed large changes of a gradient, but not always those of about 10%.", "The remaining notes are on the crystal's structure and ground state.", "The magnetic order is undecided, since the lowest states are too close to rank with confidence.", "The gap depends on the order: in r²SCAN+U and on the same k-points, another state, with opposed spins and no net moment, has a gap that is 0.12 eV wider."]}, "run_times": {"this_property": ["r²SCAN+U single point with electric field gradients (9 atoms, 6×6×6 k-mesh, spin-polarised): 20 s on 4 vCPUs (Intel Xeon).", "r²SCAN+U single point (9 atoms, 6×6×6 k-mesh, spin-polarised): 16 s on 4 vCPUs (AMD EPYC).", "Together these used 2.4 vCPU-minutes."]}}